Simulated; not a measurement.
{"formula": "V8C7", "space_group": "P4_332", "property": "dilute substitutional solute", "of": {"solute": "Ba", "on_the_site_of": "V"}, "method": {"name": "r²SCAN supercell, relaxed in a fixed cell and corrected for its strain", "program": "dft", "known_error": "In pure non-magnetic metals, plain r²SCAN missed 22 measured heats of solution by 0.13 eV on average and up to 0.5, 32 changes of volume by 0.6 Å³ and up to 3.8, with transition metals' the worst, and 18 bindings with a vacancy by 0.07 eV and up to 0.2, and all three heats at saturation were 0.3 to 0.7 eV too high; no compound was checked."}, "notes": ["One atom of Ba took the place of one of V in a supercell of 60 atoms that repeats every 8.3 Å, and the atoms were relaxed in the fixed cell. Each of two unlike sites was calculated.", "An element's sites are numbered in the order in which the structure lists them."], "values": {"replaces": "V", "site": ["V", "24e", 0.1051, 0.1312, 0.8779], "heat_of_solution_from_its_element_eV": 8.07, "chemical_potential_of_the_replaced_atom_for_that_heat_from_its_element_eV": -1.21, "heat_of_solution_at_saturation_eV": 9.08, "change_of_volume_Å3_per_solute_atom": 14.9}, "structure": {"cell": {"a": 8.3}, "sites": [["V", "8c", 0.3783, 0.3783, 0.3783], ["V", "24e", 0.1051, 0.1312, 0.8779], ["C", "4a", 0.125, 0.125, 0.125], ["C", "12d", 0.125, 0.3742, 0.8758], ["C", "12d", 0.125, 0.6293, 0.6207]], "relaxed_in": "r²SCAN", "starting_structure": "a calculated one from the Materials Project"}, "ground_state": {"method": "r²SCAN", "program": "dft", "energy_above_hull_meV_per_atom": 3, "magnetic_order": "none"}, "notes_on_the_results": {"notes": ["Its heat of solution on V2 is 8.07 eV, counted from bcc Ba (space group Im-3m). That is for the growth of the host that favours the solute most, with a chemical potential, counted from the element at 0 K, of −1.21 eV for V, in equilibrium with elemental C and solid V₆C₅ from the Materials Project. The heat would be 12.00 eV on V1. At saturation the heat on V2 is 9.08 eV, with chemical potentials, counted from the elements at 0 K, of −1.01 eV for Ba and −1.21 eV for V, in equilibrium with elemental C, solid V₆C₅ from the Materials Project and solid BaC₈ from OQMD. That heat depends on how stable solid BaC₈ really is, for which only a predicted structure was used. The higher the heat at saturation, the less dissolves there. The other elements' sites weren't calculated, and may be cheaper.", "With the Ba on V2, relaxing moves the nearest atoms: 5 C by between 0.03 Å inwards and 0.14 Å outwards. The Ba ends 1.13 Å off the site, and as nearest neighbours has 4 C at 2.38 to 2.42 Å and 4 V at 2.59 to 2.66 Å. By the cell's stress and the host's bulk modulus, each atom of Ba would swell the crystal by 14.9 Å³, or 157% of a mean atom's volume. For the fixed cell's strain, 0.24 eV has been taken off its energy there. For a large misfit, larger cells changed the heats by up to 0.2 eV in our three tests, and may change them by more. This state has no moments, and no run started with one on the solute.", "On V1 the Ba would change the volume by +22.3 Å³, and has 6 C at 2.27 to 2.33 Å.", "No site between the atoms was calculated. Each cell was relaxed again after the Ba had been pushed 0.3 Å off its place, so that no symmetry could hold it. That gained no more than 0.02 eV. A lower form may still have been missed. Zero-point motion and the entropy of vibrations are left out."]}, "run_times": {"this_property": ["Choice of a supercell: 2 s on 16 vCPUs (AMD EPYC).", "r²SCAN single point (60 atoms, 256 k-points): 39 s on 16 vCPUs (AMD EPYC).", "r²SCAN single point, 6 runs (60 atoms): from 28 s to 3.3 min (both of those: 256 k-points) on 16 vCPUs (AMD EPYC), summing to 7.3 min.", "r²SCAN relaxation in a fixed cell, 6 runs (60 atoms, 32 k-points): from 20 s (4 steps) to 84 s (10 steps) on 16 vCPUs (AMD EPYC), summing to 5.1 min.", "Together these used 3.5 vCPU-hours.", "Its runs, timed or not, include those on the perfect crystal, but not any shared ones behind its elements' energies and its competing phases."]}}